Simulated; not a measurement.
{"formula": "Ba2MnS3", "space_group": "Cmcm", "property": "refractive index and optical absorption", "method": {"name": "r²SCAN+rVV10 by independent particles, moved to HSE06's gap, without excitons, local fields, phonons or spin–orbit coupling", "program": "dft", "known_error": "We have no test on magnets, and in our tests on 54 other crystals with direct gaps over 1.2 eV, it missed the refractive index measured below the gap by 3% on average."}, "notes": ["In a magnet one shift for all transitions is crude, and those within an ion's own shell, which colour many such crystals, are missing.", "The onsets share the error of HSE06's gap. In our tests on eight chalcogenides of divalent manganese, HSE06 missed the measured gap by 0.3 eV on average, and was about 1 eV too narrow in the one oxide.", "The remaining notes are on the crystal's structure and ground state.", "Without a U, the gap in r²SCAN+rVV10 of a compound with moments on an open d shell can be several times too narrow.", "r²SCAN+rVV10 can choose the wrong magnetic order, or give one to a crystal that really has none."], "caution": "Some of these results are doubtful; see the notes after them.", "structure": {"cell": {"a": 4.259, "b": 13.432, "c": 12.246}, "sites": [["Ba", "4a", 0, 0, 0], ["Ba", "4c", 0, 0.2517, 0.25], ["Mn", "4c", 0, 0.5333, 0.25], ["S", "4c", 0, 0.9366, 0.25], ["S", "8f", 0, 0.3575, 0.5987]], "relaxed_in": "r²SCAN+rVV10", "starting_structure": "a calculated one from the Open Quantum Materials Database"}, "values": {"refractive_index_at_long_wavelengths": 2.17, "electronic_permittivity": 4.7, "refractive_index_at_589_nm": 2.28, "refractive_index_at_589_nm_by_polarisation": {"along a": 2.33, "along b": 2.23, "along c": 2.28}, "birefringence_at_long_wavelengths": 0.079, "birefringence_at_589_nm": 0.106, "abbe_number": null, "onset_of_direct_absorption_at_1_per_μm_eV": 3.17, "onset_above_band_gap_eV": 0.54, "onset_of_direct_absorption_at_10_per_μm_eV": 3.4, "direct_absorption_at_589_nm_per_μm": 0, "efficiency_of_an_ideal_solar_cell_0.5_μm_thick_by_direct_absorption_percent": 2.7}, "ground_state": {"method": "r²SCAN+rVV10", "program": "dft", "energy_above_hull_meV_per_atom": 92, "magnetic_order": "antiferromagnetic"}, "notes_on_the_results": {"notes": ["Every transition is moved up by 0.82 eV, which makes the least direct gap 2.64 eV, as in HSE06. That is also its band gap, to within 0.02 eV.", "The transition across r²SCAN+rVV10's least direct gap is forbidden or nearly so: its Kane energy 2|p|²/m is under 0.01 eV. The first transition at that point whose mean Kane energy is 1 eV or more lies 1.25 eV higher.", "Direct absorption that is under 1 per μm, but can still matter in a thick piece, begins at the least direct gap of 2.64 eV.", "Some polarisation reaches 1 per μm at 3.13 eV, and at 3.25 eV all of them do, a spread of 0.12 eV. By axis, it is first reached at 3.25 eV along a, 3.16 eV along b and 3.13 eV along c.", "Up to 10 eV, the mean ε₂, smoothed by 0.1 eV, has peaks of 2.7 at 3.6 eV, 5.4 at 5.2 eV and 6.2 at 7.4 eV.", "The mean index rises by 0.1029 from 656 to 486 nm, for an Abbe number of 12.5, which doesn't count, since the crystal absorbs at or near those wavelengths.", "Sunlight (AM1.5G) offers 4.7 mA/cm² above the band gap of 2.63 eV, of which a film 500 nm thick on a mirror, with no reflection at its front, absorbs 1.3. With only the radiative loss of a perfect absorber with that gap, a film's efficiency would be 2.7%.", "The order of its spins splits polarisations that the given structure makes alike, so the spread of the onsets is unsure, and the birefringence may owe something to that order.", "The remaining notes are on the crystal's structure and ground state.", "The crystal lies 92 meV per atom above another structure of this formula, a measured one (COD 4344297) in space group Pnma."]}, "run_times": {"this_property": ["HSE06 single point with band energies (24 atoms, 12 k-points, bands at 7 k-points, spin-polarised): 63 s on 32 vCPUs (AMD EPYC).", "r²SCAN+rVV10 single point with independent-particle optics (24 atoms, 60 k-points, 30-point k-mesh for the optics, 289 bands, k·p interpolation between the k-points, spin-polarised): 2.2 min on 16 vCPUs (AMD EPYC).", "r²SCAN+rVV10 single point with independent-particle optics (24 atoms, 60 k-points, 1 k-point for the optics, 105 empty bands, spin-polarised): 73 s on 16 vCPUs (AMD EPYC).", "Together these used 88 vCPU-minutes."]}}